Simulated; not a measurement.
{"formula": "Ca4ZrTi3Si4O20", "space_group": "P-1", "property": "electric field gradients and quadrupole couplings", "method": {"name": "r²SCAN", "program": "dft", "known_error": "In our tests on 74 crystals, 83 quadrupole couplings of various elements lay typically 10% from the measured ones, and within 25% four times in five, though small ones can be far off."}, "notes": ["The gradients are for atoms at rest. Vzz is the tensor's principal value of largest size. A coupling is the size of eQVzz/h, for the isotope's tabulated quadrupole moment Q (Stone, IAEA, INDC(NDS)-0833, 2021). A site's number counts its element's sites in the structure's order.", "The remaining notes are on the crystal's structure and ground state.", "In a wide-gap oxide of Ti, V, Nb, Ta, Mo or W, the gap in r²SCAN is typically 0 to 15% below the measured edge of absorption, by our tests."], "caution": "Some of these results are doubtful; see the notes after them.", "structure": {"cell": {"a": 5.425, "b": 5.526, "c": 13.159, "alpha": 92.05, "beta": 92.8, "gamma": 106.16}, "sites": [["Ca", "2i", 0.0343, 0.6913, 0.372], ["Ca", "2i", 0.4828, 0.811, 0.1501], ["Zr", "1a", 0, 0, 0], ["Ti", "1h", 0.5, 0.5, 0.5], ["Ti", "2i", 0.2501, 0.2476, 0.2541], ["Si", "2i", 0.1946, 0.5588, 0.8676], ["Si", "2i", 0.3065, 0.9455, 0.62], ["O", "2i", 0.0901, 0.5037, 0.1937], ["O", "2i", 0.0954, 0.9541, 0.7047], ["O", "2i", 0.2185, 0.059, 0.1334], ["O", "2i", 0.2135, 0.3379, 0.9433], ["O", "2i", 0.2453, 0.6764, 0.5542], ["O", "2i", 0.2576, 0.8277, 0.932], ["O", "2i", 0.2901, 0.1719, 0.5461], ["O", "2i", 0.3023, 0.4417, 0.3771], ["O", "2i", 0.4003, 0.5462, 0.7816], ["O", "2i", 0.4125, 0.9919, 0.3172]], "relaxed_in": "r²SCAN", "starting_structure": "a calculated one from the Materials Project"}, "values": {"sites": {"Ca1": {"Vzz_1e21_V_per_m2": 4.91, "asymmetry": 0.57, "isotope": "43Ca", "quadrupole_coupling_size_MHz": 4.84, "highest_NQR_line_MHz": 1.0}, "Ca2": {"Vzz_1e21_V_per_m2": 5.55, "asymmetry": 0.62, "isotope": "43Ca", "quadrupole_coupling_size_MHz": 5.47, "highest_NQR_line_MHz": 1.13}, "Zr": {"Vzz_1e21_V_per_m2": -8.52, "asymmetry": 0.28, "isotope": "91Zr", "quadrupole_coupling_size_MHz": 36.2, "highest_NQR_line_MHz": 10.7}, "Ti1": {"Vzz_1e21_V_per_m2": -9.67, "asymmetry": 0.43, "Vzz_axis": "towards a neighbouring O", "isotope": "49Ti", "quadrupole_coupling_size_MHz": 57.8, "highest_NQR_line_MHz": 12.1}, "Ti2": {"Vzz_1e21_V_per_m2": -10.3, "asymmetry": 0.18, "Vzz_axis": "towards a neighbouring O", "isotope": "49Ti", "quadrupole_coupling_size_MHz": 61.4, "highest_NQR_line_MHz": 13.1}, "Si1": {"Vzz_1e21_V_per_m2": -1.05, "asymmetry": 0.87}, "Si2": {"Vzz_1e21_V_per_m2": -1.01, "asymmetry": 0.81}, "O1": {"Vzz_1e21_V_per_m2": 4.93, "asymmetry": 0.28, "isotope": "17O", "quadrupole_coupling_size_MHz": 3.05, "highest_NQR_line_MHz": 0.901}, "O2": {"Vzz_1e21_V_per_m2": 4.85, "asymmetry": 0.13, "isotope": "17O", "quadrupole_coupling_size_MHz": 3.0, "highest_NQR_line_MHz": 0.897}, "O3": {"Vzz_1e21_V_per_m2": -0.52, "asymmetry": 0.82, "isotope": "17O", "quadrupole_coupling_size_MHz": 0.322, "highest_NQR_line_MHz": 0.088}, "O4": {"Vzz_1e21_V_per_m2": 4.57, "asymmetry": 0.36, "isotope": "17O", "quadrupole_coupling_size_MHz": 2.83, "highest_NQR_line_MHz": 0.829}, "O5": {"Vzz_1e21_V_per_m2": 5.29, "asymmetry": 0.16, "isotope": "17O", "quadrupole_coupling_size_MHz": 3.28, "highest_NQR_line_MHz": 0.979}, "O6": {"Vzz_1e21_V_per_m2": 4.82, "asymmetry": 0.38, "isotope": "17O", "quadrupole_coupling_size_MHz": 2.98, "highest_NQR_line_MHz": 0.872}, "O7": {"Vzz_1e21_V_per_m2": 5.35, "asymmetry": 0.35, "isotope": "17O", "quadrupole_coupling_size_MHz": 3.31, "highest_NQR_line_MHz": 0.972}, "O8": {"Vzz_1e21_V_per_m2": -0.74, "asymmetry": 0.38, "isotope": "17O", "quadrupole_coupling_size_MHz": 0.458, "highest_NQR_line_MHz": 0.134}, "O9": {"Vzz_1e21_V_per_m2": 4.82, "asymmetry": 0.24, "isotope": "17O", "quadrupole_coupling_size_MHz": 2.98, "highest_NQR_line_MHz": 0.885}, "O10": {"Vzz_1e21_V_per_m2": 4.95, "asymmetry": 0.31, "isotope": "17O", "quadrupole_coupling_size_MHz": 3.07, "highest_NQR_line_MHz": 0.903}}}, "ground_state": {"method": "r²SCAN", "program": "dft", "energy_above_hull_meV_per_atom": 6, "magnetic_order": "none"}, "notes_on_the_results": {"notes": ["Where the asymmetry is near 1, Vzz's sign and axis say little."]}, "run_times": {"this_property": ["r²SCAN single point with electric field gradients (32 atoms, 120 k-points): 34 s on 16 vCPUs (Intel Xeon)."]}}